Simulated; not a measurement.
{"material": "amorphous Ga₇₄Al₂₆ oxide", "nominal_atomic_percent": {"Al": 10.4, "Ga": 29.6, "O": 60.0}, "how_its_cells_were_made": "The learned potential PET-MAD-S 1.6 cooled 6 melts of about 100 atoms (starting temperature 3100 to 3400 K) at 67 to 75 K/ps, with its pressure corrected to DFT's, to 45% of their starting temperature, and then to 300 K in a few ps. VASP, in r²SCAN+rVV10 without spin, then relaxed each glass's atoms and volume at 0 K. Springs kept the hot anions from pairing. So fast a quench leaves more disorder than a real glass has, and the composition may really crystallise or unmix.", "cell": "Number 5 of 6. One cell's values scatter about the glass's.", "atoms_in_the_cell": {"Al": 10, "Ga": 30, "O": 60}, "structure": {"method": "A learned potential's quench, last relaxed in r²SCAN+rVV10 by our DFT code.", "cubic_cell_side_angstrom": 10.459, "positions_angstrom": {"Al": [[5.65, 3.6, 4.13], [4.38, 3.3, 0.03], [1.03, 0.24, 10.35], [9.32, 2.2, 7.3], [9.51, 7.16, 4.93], [6.4, 3.24, 7.15], [1.43, 3.05, 9.5], [1.87, 10.22, 7.16], [5.78, 5.7, 9.01], [0.76, 4.15, 6.76]], "Ga": [[3.67, 1.97, 2.94], [9.52, 9.73, 5.67], [0.01, 4.74, 3.6], [3.72, 4.68, 5.49], [8.38, 6.47, 0.28], [2.83, 8.27, 1.01], [8.34, 7.64, 7.95], [5.31, 6.31, 1.31], [8.4, 0.12, 9.89], [3.37, 7.96, 8.81], [0.75, 1.51, 4.63], [5.05, 0.18, 6.96], [1.66, 7.03, 6.49], [1.75, 10.02, 2.93], [7.84, 9.2, 2.65], [10.02, 1.74, 1.68], [0.68, 6.16, 9.59], [7.67, 4.11, 2.17], [8.42, 4.54, 5.42], [4.94, 9.45, 3.87], [3.69, 2.61, 7.4], [5.39, 7.48, 6.9], [10.21, 7.43, 2.01], [6.09, 8.93, 9.84], [7.48, 3.04, 9.96], [1.86, 4.24, 1.65], [7.21, 1.07, 4.87], [2.42, 7.14, 3.73], [6.4, 6.74, 4.1], [6.42, 1.3, 1.71]], "O": [[6.71, 5.83, 2.42], [1.59, 4.61, 10.31], [8.43, 1.72, 8.88], [3.27, 0.79, 6.9], [6.2, 3.06, 2.6], [3.76, 6.99, 2.03], [5.83, 2.29, 0.16], [0.5, 3.26, 2.55], [3.98, 3.18, 4.28], [6.52, 4.1, 8.74], [0.92, 1.97, 0.31], [4.85, 0.6, 2.6], [3.2, 2.79, 9.19], [1.11, 5.77, 7.72], [9.3, 6.64, 9.11], [4.82, 4.04, 6.87], [7.89, 6.31, 5.21], [9.43, 8.11, 6.58], [9.85, 10.44, 0.52], [1.94, 7.54, 9.95], [0.85, 7.59, 4.95], [5.4, 7.91, 5.2], [0.25, 3.16, 8.2], [2.22, 10.1, 1.07], [4.35, 6.53, 8.16], [10.43, 2.61, 5.83], [0.02, 0.57, 3.13], [3.36, 3.13, 1.5], [8.3, 2.26, 1.2], [8.22, 3.58, 6.95], [8.91, 8.79, 4.18], [8.62, 8.11, 1.37], [10.27, 5.12, 5.52], [6.63, 2.76, 5.3], [1.78, 5.39, 3.11], [6.89, 10.23, 0.55], [6.2, 8.4, 2.93], [5.4, 5.24, 4.59], [7.97, 4.65, 0.44], [10.25, 6.08, 0.81], [3.15, 8.98, 3.8], [2.39, 3.64, 6.41], [1.34, 8.17, 2.37], [8.68, 3.89, 3.7], [4.81, 5.04, 0.01], [3.03, 6.35, 5.4], [2.35, 1.11, 3.82], [1.12, 0.14, 8.66], [5.69, 0.07, 5.25], [2.44, 8.53, 7.3], [5.21, 9.09, 7.94], [6.44, 7.02, 10.31], [0.76, 10.41, 5.79], [9.62, 6.36, 3.33], [4.27, 8.69, 10.27], [6.81, 6.64, 7.72], [7.56, 0.53, 3.14], [5.59, 1.74, 7.67], [7.76, 9.16, 8.86], [8.53, 0.75, 6.18]]}}, "density": {"method": "The volume that VASP's r²SCAN+rVV10 gave after the learned potential's quench.", "known_error": "It was 4% from the measured density (root mean square) in 45 oxide glasses and dense films.", "g_per_cm3": 4.82}, "thermal_conductivity": {"method": "Calculated by the harmonic theory of Allen and Feldman, in r²SCAN+rVV10 without spin, by our plane-wave PAW DFT code. That relaxed the cell's atoms again at its volume, to 0.003 eV/Å, and found its force constants by perturbation theory, at 500 eV and Γ. They were interpolated to 4×4×4 wavevectors, with the long-ranged forces of the Born charges. A mode's diffusivity sums its couplings to the others by the heat flux, and we gave that sum's delta function a Gaussian's standard deviation of 1.2 meV, which is four spacings of the lower half of the modes. The modes have Bose–Einstein statistics, and the structure is frozen at every temperature. Anharmonicity, the long free paths of sound waves, any electrons' heat and a film's interfaces are left out.", "known_error": "It usually reads low, and it failed its check on films. For about 55 bulk oxide glasses at room temperature, it gave a median 0.8 of the measured value, and 0.65 to 1.1 for eight in ten. About a quarter of those were measured as diffusivities, which we multiplied by our own heat capacities. For 19 oxide and nitride films the median was 0.8 too, but that range was 0.5 to 1.6, and it predicted the changes between one laboratory's films no better than assuming none. In–Zn and In–Ga–Zn oxides read 0.45 to 0.75, and no oxide of Hf or Zr could be checked. Other temperatures are nearly unchecked, and the cold values can be much lower still, as Si₃N₄'s was at 100 K.", "at_300_k_w_per_m_k": 0.943, "along_x_y_and_z_at_300_k_w_per_m_k": [0.911, 0.927, 0.992], "by_temperature_w_per_m_k": {"100 K": 0.472, "150 K": 0.657, "200 K": 0.786, "250 K": 0.878, "300 K": 0.943, "400 K": 1.03, "500 K": 1.07, "600 K": 1.1}}, "dielectric_response": {"method": "Perturbation theory in r²SCAN+rVV10 by our DFT code, on a shifted 2×2×2 mesh, with the ions' part from the harmonic modes at Γ. One soft mode can dominate that part in a cell.", "known_error": "These weren't themselves checked against measurements. In 356 oxide cells both constants were a median 2% above those of a method in VASP, whose static constant erred by about 25% against measured oxides. That one was 1.6 to 1.8 times too high for five of nine films with much La or Zr, and only 0.4 to 0.6 of the four highest measured constants, those of Nb₂O₅, SrTa₂O₆, LaLuO₃ and a bismuth borate.", "electronic_dielectric_constant": 3.39, "static_dielectric_constant": 9.87, "mean_born_charges_e": {"Al": 2.85, "Ga": 2.93, "O": -1.94}}, "run_times": ["r²SCAN+rVV10 relaxation, perturbation theory with a field and Allen–Feldman sums in our DFT code (100 atoms): 482 s on 16 vCPUs (AMD EPYC)."]}